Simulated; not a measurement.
{"formula": "C17H20O2", "space_group": "P-1", "property": "spin–orbit splittings at the band edges", "method": {"name": "r²SCAN with spin–orbit coupling", "program": "dft", "known_error": "In our tests on 11 semiconductors with no atom heavier than tellurium, r²SCAN's split-off energies were typically 5% under the measured ones (in Carrier and Wei, arXiv:cond-mat/0403409), while its gaps are usually too narrow, and its spin splittings have had only one test against measurement (Sakano et al., arXiv:1205.3005)."}, "notes": ["The bands, and so the gap, were made self-consistent with spin–orbit coupling, with no atom moved.", "The crystal has an inversion, which with time reversal keeps every level twofold, so no band's spins are split.", "Coordinates of k are in the reciprocal axes of the conventional cell.", "The remaining notes are on the crystal's structure and ground state.", "In a crystal of molecules, the gap in r²SCAN+rVV10 was typically 35 to 45% narrower than by G₀W₀ in our tests."], "values": {"r²SCAN_gap_without_the_coupling_eV": 3.08, "r²SCAN_gap_with_the_coupling_eV": 3.08, "valence_top_at": "Γ", "conduction_bottom_at": "near k = (0.08, −0.08, 0.17)", "valence_spin_splitting_meV": 0, "valence_spin_splitting_coefficient_α_eV_Å": 0, "conduction_spin_splitting_meV": 0, "conduction_spin_splitting_coefficient_α_eV_Å": 0}, "structure": {"cell": {"a": 6.603, "b": 9.083, "c": 11.12, "alpha": 92.97, "beta": 101.51, "gamma": 104.4}, "sites": [["C", "2i", 0.0277, 0.4473, 0.2244], ["C", "2i", 0.0388, 0.0702, 0.3288], ["C", "2i", 0.0494, 0.7153, 0.009], ["C", "2i", 0.0527, 0.1042, 0.6875], ["C", "2i", 0.0583, 0.5226, 0.3413], ["C", "2i", 0.0833, 0.1847, 0.8167], ["C", "2i", 0.1137, 0.8158, 0.13], ["C", "2i", 0.1548, 0.3472, 0.0553], ["C", "2i", 0.1999, 0.433, 0.1734], ["C", "2i", 0.2255, 0.6871, 0.959], ["C", "2i", 0.2402, 0.9783, 0.1104], ["C", "2i", 0.2662, 0.5885, 0.4072], ["C", "2i", 0.2791, 0.1262, 0.3877], ["C", "2i", 0.4085, 0.5012, 0.2417], ["C", "2i", 0.4251, 0.0394, 0.3429], ["C", "2i", 0.4413, 0.5788, 0.3571], ["C", "2i", 0.444, 0.0494, 0.2091], ["H", "2i", 0.0022, 0.1149, 0.2399], ["H", "2i", 0.0454, 0.8787, 0.6119], ["H", "2i", 0.0442, 0.8443, 0.3813], ["H", "2i", 0.0795, 0.4691, 0.6223], ["H", "2i", 0.1315, 0.052, 0.102], ["H", "2i", 0.1727, 0.3037, 0.8168], ["H", "2i", 0.1907, 0.1353, 0.8806], ["H", "2i", 0.2125, 0.1308, 0.667], ["H", "2i", 0.2242, 0.767, 0.1927], ["H", "2i", 0.2907, 0.3313, 0.0201], ["H", "2i", 0.2931, 0.6491, 0.498], ["H", "2i", 0.2886, 0.975, 0.022], ["H", "2i", 0.2982, 0.1187, 0.4872], ["H", "2i", 0.3354, 0.2478, 0.3764], ["H", "2i", 0.3753, 0.9192, 0.3597], ["H", "2i", 0.4138, 0.9165, 0.5982], ["H", "2i", 0.3977, 0.3685, 0.5902], ["H", "2i", 0.4339, 0.0073, 0.8069], ["H", "2i", 0.5032, 0.1694, 0.1945], ["H", "2i", 0.4583, 0.5094, 0.7982], ["O", "2i", 0.1772, 0.6113, 0.841], ["O", "2i", 0.413, 0.7244, 0.0111]], "relaxed_in": "r²SCAN+rVV10", "starting_structure": "a measured one from the Crystallography Open Database"}, "ground_state": {"method": "r²SCAN+rVV10", "program": "dft", "energy_above_hull_meV_per_atom": 130, "magnetic_order": "none"}, "notes_on_the_results": {"notes": ["Without the coupling, neither edge is a threefold level that lies clear of the other bands, so no split-off energy is given.", "The remaining notes are on the crystal's structure and ground state.", "Its volume ends 8% smaller than in the measured structure from which it began. The calculation leaves out thermal and zero-point expansion."]}, "run_times": {"this_property": ["r²SCAN single point, 2 runs (78 atoms): 7 s (18 k-points) and 18 s (72 k-points) on 16 vCPUs (AMD EPYC).", "r²SCAN single point with band energies, 2 runs (78 atoms, 18 k-points): 15 s (bands at 37 k-points) and 20 s (bands at 52 k-points) on 16 vCPUs (AMD EPYC).", "r²SCAN+SOC single point with band energies (78 atoms, 18 k-points, with a search for the band edges over many further k-points): 25 s on 16 vCPUs (AMD EPYC).", "Together these used 23 vCPU-minutes."]}}